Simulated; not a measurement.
{"formula": "Pb2CuPaS5", "space_group": "Cmc2_1", "property": "refractive index and optical absorption", "method": {"name": "r²SCAN by independent particles, moved to HSE06's gap, without excitons, local fields, phonons or spin–orbit coupling", "program": "dft", "known_error": "In our tests on 54 crystals with direct gaps over 1.2 eV, it missed the refractive index measured below the gap by 3% on average, while Abbe numbers were about a quarter too high, and absorption near the edge was often only half the measured."}, "notes": ["If p, d or f levels of Pb and Pa form a band edge, spin–orbit coupling mixes them, which can brighten a weak or forbidden transition, though not one that parity forbids, and can shrink the spread between polarisations. r²SCAN misplaces the f levels of Pa, so the transitions from or to them are unreliable.", "The onsets share the error of HSE06's gap. In our three tests on gaps that end in an empty f level, HSE06 without spin–orbit coupling lay 0 to 1.1 eV above the measured optical gap.", "Coordinates of k are in the reciprocal axes of the conventional cell.", "The remaining notes are on the crystal's structure and ground state.", "Few compounds of Pa have been made, so a missing competing phase is likelier than usual.", "r²SCAN puts Cu's and Ag's filled d levels too high, so such a compound's gap is typically 0.6 to 1.1 eV too narrow, and can close.", "With spin–orbit coupling a gap in r²SCAN is usually too narrow, so it needn't be nearer the real one than the gap without."], "caution": "Some of these results are doubtful; see the notes after them.", "values": {"refractive_index_at_long_wavelengths": 2.88, "electronic_permittivity": 8.28, "refractive_index_at_589_nm": 3.28, "refractive_index_at_589_nm_by_polarisation": {"along a": 3.44, "along b": 3.35, "along c": 3.05}, "birefringence_at_long_wavelengths": 0.227, "birefringence_at_589_nm": 0.39, "abbe_number": null, "onset_of_direct_absorption_at_1_per_μm_eV": 2.16, "onset_above_band_gap_eV": 0.43, "onset_of_direct_absorption_at_10_per_μm_eV": 2.73, "direct_absorption_at_589_nm_per_μm": 0.71, "efficiency_of_an_ideal_solar_cell_0.5_μm_thick_by_direct_absorption_percent": 16.5}, "structure": {"cell": {"a": 3.996, "b": 17.135, "c": 12.686}, "sites": [["Pb", "4a", 0, 0.079, 0], ["Pb", "4a", 0, 0.1207, 0.3315], ["Cu", "4a", 0, 0.4323, 0.2365], ["Pa", "4a", 0, 0.2003, 0.6431], ["S", "4a", 0, 0.0481, 0.6429], ["S", "4a", 0, 0.2892, 0.0046], ["S", "4a", 0, 0.3022, 0.283], ["S", "4a", 0, 0.3548, 0.664], ["S", "4a", 0, 0.4962, 0.8887]], "relaxed_in": "r²SCAN", "starting_structure": "a calculated one from the Alexandria database"}, "ground_state": {"method": "r²SCAN", "program": "dft", "energy_above_hull_meV_per_atom": 0, "magnetic_order": "none"}, "notes_on_the_results": {"notes": ["Every transition is moved up by 0.97 eV, which makes the least direct gap 1.98 eV, as in HSE06. The band gap in HSE06 is 1.72 eV, and without phonons nothing is absorbed between the two.", "The transition across r²SCAN's least direct gap, at the zone-boundary point k = (0, 1, 0), is forbidden or nearly so: its Kane energy 2|p|²/m is under 0.01 eV. The first transition at that point whose mean Kane energy is 1 eV or more lies 2.16 eV higher.", "Some polarisation reaches 1 per μm at 2.05 eV, and at 2.20 eV all of them do, a spread of 0.14 eV. By axis, it is first reached at 2.16 eV along a, 2.05 eV along b and 2.20 eV along c.", "Up to 9 eV, the mean ε₂, smoothed by 0.1 eV, has a peak of 13 at 4.8 eV.", "Light of 589 nm lies above the direct gap, so the index there is the real part of a complex one, which we haven't tested and which can change fast with the wavelength. The mean index rises by 0.2678 from 656 to 486 nm, for an Abbe number of 8.5, which doesn't count, since the crystal absorbs at or near those wavelengths.", "Sunlight (AM1.5G) offers 21.8 mA/cm² above the band gap of 1.72 eV, of which a film 500 nm thick on a mirror, with no reflection at its front, absorbs 12.7 by direct transitions. With only the radiative loss of a perfect absorber with that gap, a film's efficiency would be 16.5%.", "Spin–orbit coupling, which is left out, narrows the least direct gap by 0.31 eV, and may move the onsets by as much. The absorption at 589 nm could then be much stronger. A solar cell's efficiency could be far from this one."]}, "run_times": {"this_property": ["HSE06 single point with band energies (18 atoms, 60 k-points, bands at 4 k-points): 4.1 min on 32 vCPUs (Intel Xeon).", "r²SCAN single point with independent-particle optics (18 atoms, 80 k-points, 194 bands, k·p interpolation between the k-points): 2.2 min on 4 vCPUs (AMD EPYC).", "r²SCAN single point with independent-particle optics (18 atoms, 80 k-points, 1 k-point for the optics, 51 empty bands): 78 s on 4 vCPUs (AMD EPYC).", "Together these used 2.4 vCPU-hours."]}}